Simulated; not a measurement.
{"formula": "GeTe", "space_group": "R3m", "property": "point defect", "of": {"defect": "Mn on Ge's site"}, "method": {"name": "DD-RSH-CAM supercell at one k-point, with the atoms relaxed from where r²SCAN+rVV10 left them after a search in PBEsol, and corrected for its size, with r²SCAN+rVV10's changes of energy in a larger supercell of 100 atoms", "program": "VASP 6.6.1, with our DFT code for the band gap and the permittivities, and pydefect 0.10.1 for the correction", "known_error": "Only four levels of V to Ni in semiconductors were checked, which were 0.5 eV from measured ones on average and up to 1.2; those tests had no larger supercell and no relaxation in the hybrid. This method failed a later check on impurities in Ge, which was that check's only host with a gap under 1 eV. It missed 3 of 7 measured levels, and we allowed at most a fifth. With each missed one put at a band edge, it was off by 30% of the gap on average, and a guess of mid-gap by 38%. That leaves out 23 more, which it hadn't settled or hadn't been run for. This method failed a later check on 3d metals on a host atom's site, though it would have passed without the cases in Ge. It missed 4 of 13 measured levels, and we allowed at most a fifth. With each missed one put at a band edge, it was off by 27% of the gap on average, and a guess of mid-gap by 28%. That leaves out 32 more, which it hadn't settled or hadn't been run for. Of the 8 in hosts other than Ge it missed 1, and was off by 19%, against that guess's 23%."}, "notes": ["Charges from +3 to −3 were calculated, in a supercell of 50 atoms whose images lie 10.8 Å apart. There, at one mean-value k-point, away from Γ, VASP relaxed 45 defect structures with PBEsol, and then, with r²SCAN+rVV10, the best at each charge that the defect held. A relaxation stops, often at its first step in the second functional, once it is predicted to gain under 4 meV more in the first or 8 meV in the second, and that gain is counted. One that runs out of steps may have up to 50 meV left. The size correction (after Kumagai and Oba) uses a static permittivity of 39 to 104 by axis.", "Where Mn has a partly filled d or f shell, its levels are less sure, since its starting structures and spins come from semilocal functionals, and a hybrid too can misplace such a shell.", "Only the nearest neighbours are listed, so longer bonds may be left out.", "The remaining notes are on the crystal's structure and ground state.", "A real form can lie above another if it is made at high pressure or temperature. DFT can also misrank two forms, as r²SCAN puts rutile above anatase, and hcp Co above bcc.", "Without spin–orbit coupling, a narrow gap in r²SCAN+rVV10 of a compound of Sb, Te, Hg or Tl can be too wide as well as too narrow."], "caution": "The crystal's structure or ground state is in some doubt; see the notes after the results.", "values": {"host_band_gap_eV": 0.56, "stable_charges": [0], "transition_levels": []}, "structure": {"cell": {"a": 4.172, "c": 10.81}, "sites": [["Ge", "3a", 0, 0, 0], ["Te", "3a", 0, 0, 0.4677]], "relaxed_in": "r²SCAN+rVV10", "starting_structure": "a calculated one from the Materials Project"}, "ground_state": {"method": "r²SCAN+rVV10", "program": "our DFT code", "energy_above_hull_meV_per_atom": 24, "magnetic_order": "none"}, "notes_on_the_results": {"notes": ["VASP then relaxed the perfect cell and five of the defect's structures in DD-RSH-CAM, on the same lattice but without dispersion forces. The perfect cell's atoms moved by up to 0.01 Å, which gained 0.01 eV, and the defect's structures were given the same moves beforehand. The valence-band top is the perfect cell's highest level, moved by r²SCAN's step from its k-point to the true top, and the gap of 0.6 eV is DD-RSH-CAM's by our DFT code. These values leave out spin–orbit coupling, which narrows the ground state's gap by 0.08 eV. DD-RSH-CAM's share of exact exchange falls from 100% at short range to 3% at long range, which is the inverse of the crystal's electronic permittivity, and is half way between at 0.4 Å.", "With r²SCAN+rVV10, VASP also relaxed the states that are stable or nearly so in a larger supercell, of 100 atoms whose images lie 14.0 Å apart, and corrected them likewise. That changed their energies by −0.10 eV at 0 and −0.08 eV at −1. DD-RSH-CAM wasn't run in that cell, and its energies at those charges are given the same changes.", "The defect is neutral at every Fermi level, with no level found in the gap. No positive state was found to be stable in the gap. No negative state was found to be stable in the gap (though the crossing (0/−1) lies only 0.32 eV inside the conduction band).", "Counting from the valence-band top, the study from r²SCAN+rVV10's energies, in HSE06's gap of 0.7 eV, has no level in the gap.", "At a charge of 0, with five unpaired electrons and 96% of the atoms' spin on one Mn, it has 6 Te at 2.90 to 3.13 Å, where Ge had 6 Te at 2.81 to 3.24 Å.", "In DD-RSH-CAM some of the charge is in a band at a charge of +3, so that state is left out.", "The defect's own relaxation in DD-RSH-CAM gained 0.03 eV at 0, 0.04 eV at −1 and 0.04 eV at −3.", "The functionals r²SCAN+rVV10, HSE06 and DD-RSH-CAM agree that this defect stays neutral, with no donor or acceptor level. These results aren't independent: each hybrid starts from r²SCAN+rVV10's structures and spins and tries no other charge, and r²SCAN+rVV10 takes HSE06's band edges.", "Across a series of dopants on Ge's site in this crystal, r²SCAN+rVV10 and HSE06 agree on the trend of the levels that both give as values. Among 13 dopants, 33 pairs of those levels have the same charges and lie at least 5% of the gap apart in some functional, and both put 33 of these pairs in the same order. That leaves out any level that one of them doesn't settle, on which they may agree less. On whether a dopant can turn positive, negative, both or neither anywhere in the gap, they agree for 17 of the 21 whose stable charges both give. DD-RSH-CAM has too few of those levels to be compared.", "The remaining notes are on the crystal's structure and ground state.", "The crystal lies 24 meV per atom above another structure of this formula, one from Alexandria in space group R-3m, whose strongest bonds, judged by their lengths, form layers."]}, "run_times": {"this_property": ["Our DFT code, r²SCAN DFPT permittivity and Born charges with their ground state (2 atoms, 9×9×9 k-mesh, 18×18×18 k-mesh for the density and further k-points of its own for the field's response): 2.1 min on 4 vCPUs (Intel Xeon 6975P-C).", "Our DFT code, RPA@r²SCAN dielectric matrix at one q-point with its ground state (2 atoms, 2×2×2 k-mesh, 488 empty bands, 150 eV screening cutoff): 3 s on 4 vCPUs (AMD EPYC).", "Our DFT code, DD-RSH-CAM single point (2 atoms, 7×7×7 k-mesh): 14 s on 16 vCPUs (AMD EPYC).", "Our DFT code, DD-RSH-CAM's screened stand-in single point with band energies (2 atoms, 7×7×7 k-mesh, bands at 8 k-points): 44 s on 16 vCPUs (AMD EPYC).", "Our DFT code, r²SCAN single point, 2 runs (2 atoms): 4 s (9×9×9 k-mesh) and 7 s (196 k-points) on 4 vCPUs (Intel Xeon).", "Our DFT code, r²SCAN single point with band energies, 4 runs (2 atoms): from 4 s (432 k-points, bands at 45 k-points) to 12 s (432 k-points, bands at 249 k-points) on 4 vCPUs, summing to 24 s.", "Our DFT code, HSE06 single point with band energies (2 atoms, 7×7×7 k-mesh, bands at 8 k-points): 24 s on 16 vCPUs (AMD EPYC).", "Our DFT code, r²SCAN DFPT Γ-point phonons, permittivity and Born charges with their ground state (2 atoms, 9×9×9 k-mesh, 18×18×18 k-mesh for the density and further k-points of its own for the field's response): 2.0 min on 4 vCPUs (AMD EPYC).", "pydefect, finite-size charge corrections, 52 runs: 1 to 3 s each on 4 vCPUs, summing to 1.7 min.", "Its runs, timed or not, include those on the perfect crystal, and the semilocal search for the defect's structures."]}}